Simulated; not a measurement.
{"film": "amorphous In–Zn oxide (In:Zn = 1:2)", "defect": "none", "method": "Plane-wave PAW DFT in VASP 6.6.1, with the potentials In_d, Ga_d_GW, Zn, O and H, at 450 eV, in a periodic amorphous cell of about 72 metal atoms, made self-consistent at the one k-point (¼, ¼, ¼). Each run begins with a rough one in PBEsol, which in a charged cell gives a BRMIX warning, as it starts from neutral atoms. Every run is a single point at a structure that r²SCAN relaxed in our DFT code, in a cell that a learned potential had quenched. r²SCAN and LAK are meta-GGAs, and HSE06 is a screened hybrid. A shift is a core electron's binding energy, as XPS sees it, less its element's mean in the perfect cell. An initial-state shift has no hole, and is that of the depth of r²SCAN's 1s level, for the metals too. A shift with the hole comes from the cost in total energy of taking an electron from one atom's O 1s, In 3d, Ga 2p or Zn 2p shell and out of the cell, while the valence electrons relax, without spin, and the atoms and the other core electrons are held. That cost less the 1s level's depth is set against its mean over eight O, or two atoms of that metal, drawn at random from the perfect cell, and the difference is added to the initial-state shift. So a cell's drawn atoms of one element have the same mean shift in every method, and the methods' agreement on the metals is partly by construction. The crystals were relaxed in r²SCAN in VASP, and then run likewise. In, Ga and Zn count as bonded to O within 2.65, 2.35 and 2.5 Å, and to H within 2.45, 2.2 and 2.25, and H to O within 1.3.", "film's_making": "The film is modelled by 7 cubic, periodic and stoichiometric cells of 156 atoms, with no surface and no hydrogen of their own. A learned potential cooled each from a melt, at 10 K/ps from 1,900 to 700 K, at no pressure. 1 more of this film's cells was dropped for beginning to crystallise. r²SCAN relaxed the cells to zero pressure, though a cube keeps a shear stress of about 1 GPa, and aged them: it put a vacancy (neutral, and +2) or a proton at each O, or a hydride beside each metal atom, relaxed, undid that and relaxed again, and kept any form that was over 0.04 eV lower with no O–O or metal–metal bond. A wider search can still find lower ones. A sputtered or ALD film isn't made so, and its structure may differ.", "known_errors": "An initial-state shift can have the wrong sign beside a defect: in our first 450 or so defects, r²SCAN's hole added 0.4 to 1.0 eV at a hydroxyl, and took 0.3 to 1.0 eV from a metal with trapped electrons, 0.2 ± 0.1 from a hydride's metal and 0.1 ± 0.2 from an O beside a vacancy. Beside a charged defect that was alone, with no free carriers, the shifts would be roughly 0.2 eV higher for each positive charge and lower for each negative one, which can be 100% of them, and that isn't added. The few drawn atoms leave the zero of the shifts with a hole unsure by about 0.04 eV, or 8% of a shift of 0.5 eV. In five defects' cells, a cutoff of 600 eV or four k-points moved r²SCAN's shifts by at most 0.01 eV, or 2% of their mean size. Between gases, such shifts were within about 5% of those of PySCF with all electrons, though each metal had only two or three gases. No larger cell was tried, and no second code has repeated a film.", "lab_check": "Against hydroxyls' measured O 1s shifts in eight crystalline hydroxides and oxyhydroxides, r²SCAN's were 14% (0.16 eV) off on average, mostly too small, which passes our bar of 25%. LAK's and HSE06's were 12% off. In amorphous InGaZnO₄, ZnGa₂O₄ and ZnAl₂O₄, seven separations of O 1s from a metal's line, less the same in that metal's own oxide, were 92% (0.23 eV) off in r²SCAN, which misses that bar, though the sources themselves scatter by 0.1 to 0.3 eV. The shifts of metal–metal bonds in GaSe and InSe had the right sign and were 33% too small, but are too few for a test. No shift at a vacancy or a hydride was checked.", "series": "XPS shifts: perfect cells of amorphous In–Zn oxide (In:Zn = 1:2)", "cell": {"name": "cell 7", "atoms": "In24 Zn48 O84", "side_Å": 12.44, "film's_density_g/cm³": 6.17}, "atoms": [{"line": "In 3d of atom 7", "neighbours": "O at 2.12, 2.14, 2.15, 2.30 and 2.34 Å; nearest metal Zn at 3.18 Å", "initial-state_shift_in_r²SCAN_eV": 0.53, "shift_with_the_hole_eV": {"r²SCAN": 0.54, "LAK": 0.54, "HSE06": 0.55}}, {"line": "In 3d of atom 14", "neighbours": "O at 2.09, 2.17, 2.17, 2.20 and 2.22 Å; nearest metal Zn at 2.93 Å", "initial-state_shift_in_r²SCAN_eV": 0.41, "shift_with_the_hole_eV": {"r²SCAN": 0.4, "LAK": 0.41, "HSE06": 0.4}}, {"line": "Zn 2p of atom 29", "neighbours": "O at 1.85, 1.90 and 1.91 Å; nearest metal Zn at 3.03 Å", "initial-state_shift_in_r²SCAN_eV": 0.44, "shift_with_the_hole_eV": {"r²SCAN": 0.4, "LAK": 0.41, "HSE06": 0.4}}, {"line": "Zn 2p of atom 36", "neighbours": "O at 1.95, 1.96, 1.99 and 1.99 Å; nearest metal Zn at 2.91 Å", "initial-state_shift_in_r²SCAN_eV": -0.2, "shift_with_the_hole_eV": {"r²SCAN": -0.16, "LAK": -0.17, "HSE06": -0.16}}, {"line": "O 1s of atom 72", "neighbours_(and_how_many_O_each_metal_has)": "Zn at 1.98 Å (4 O), Zn at 2.04 Å (4 O), Zn at 2.06 Å (4 O), In at 2.17 Å (6 O)", "initial-state_shift_in_r²SCAN_eV": 0.16, "shift_with_the_hole_eV": {"r²SCAN": 0.17, "LAK": 0.18, "HSE06": 0.17}}, {"line": "O 1s of atom 85", "neighbours_(and_how_many_O_each_metal_has)": "Zn at 2.01 Å (4 O), Zn at 2.01 Å (4 O), Zn at 2.04 Å (4 O), In at 2.21 Å (6 O)", "initial-state_shift_in_r²SCAN_eV": 0.26, "shift_with_the_hole_eV": {"r²SCAN": 0.22, "LAK": 0.21, "HSE06": 0.21}}, {"line": "O 1s of atom 87", "neighbours_(and_how_many_O_each_metal_has)": "Zn at 1.98 Å (4 O), Zn at 2.00 Å (5 O), In at 2.21 Å (6 O), In at 2.36 Å (6 O)", "initial-state_shift_in_r²SCAN_eV": 0.03, "shift_with_the_hole_eV": {"r²SCAN": -0.05, "LAK": -0.04, "HSE06": -0.06}}, {"line": "O 1s of atom 100", "neighbours_(and_how_many_O_each_metal_has)": "Zn at 1.99 Å (4 O), In at 2.09 Å (6 O), In at 2.11 Å (5 O), In at 2.43 Å (6 O)", "initial-state_shift_in_r²SCAN_eV": -0.23, "shift_with_the_hole_eV": {"r²SCAN": -0.18, "LAK": -0.18, "HSE06": -0.17}}, {"line": "O 1s of atom 112", "neighbours_(and_how_many_O_each_metal_has)": "Zn at 1.90 Å (4 O), Zn at 1.98 Å (4 O), Zn at 2.22 Å (4 O), In at 2.32 Å (6 O)", "initial-state_shift_in_r²SCAN_eV": 0.42, "shift_with_the_hole_eV": {"r²SCAN": 0.33, "LAK": 0.33, "HSE06": 0.34}}, {"line": "O 1s of atom 119", "neighbours_(and_how_many_O_each_metal_has)": "Zn at 1.90 Å (5 O), Zn at 1.99 Å (5 O), In at 2.12 Å (6 O), In at 2.27 Å (5 O)", "initial-state_shift_in_r²SCAN_eV": -0.09, "shift_with_the_hole_eV": {"r²SCAN": 0.01, "LAK": 0.0, "HSE06": 0.01}}, {"line": "O 1s of atom 121", "neighbours_(and_how_many_O_each_metal_has)": "Zn at 2.00 Å (4 O), Zn at 2.05 Å (4 O), In at 2.20 Å (6 O), In at 2.22 Å (5 O)", "initial-state_shift_in_r²SCAN_eV": -0.2, "shift_with_the_hole_eV": {"r²SCAN": -0.23, "LAK": -0.22, "HSE06": -0.23}}, {"line": "O 1s of atom 129", "neighbours_(and_how_many_O_each_metal_has)": "Zn at 1.95 Å (4 O), Zn at 1.96 Å (4 O), In at 2.09 Å (5 O), Zn at 2.14 Å (4 O)", "initial-state_shift_in_r²SCAN_eV": 0.19, "shift_with_the_hole_eV": {"r²SCAN": 0.28, "LAK": 0.26, "HSE06": 0.27}}], "initial-state_shifts_of_all_its_atoms_in_r²SCAN_eV": {"In": {"atoms": 24, "standard_deviation": 0.25, "least": -0.43, "most": 0.53, "mean_by_neighbours,_where_three_or_more_have_them": {"the 8 with 5 O": 0.18, "the 16 with 6 O": -0.09}}, "Zn": {"atoms": 48, "standard_deviation": 0.24, "least": -0.5, "most": 0.77, "mean_by_neighbours,_where_three_or_more_have_them": {"the 36 with 4 O": 0.0, "the 10 with 5 O": -0.11}}, "O": {"atoms": 84, "standard_deviation": 0.25, "least": -0.63, "most": 0.58, "mean_by_neighbours,_where_three_or_more_have_them": {"the 6 with In2Zn": -0.19, "the 27 with In2Zn2": -0.01, "the 3 with In2Zn3": 0.16, "the 7 with In3Zn": -0.06, "the 3 with In3Zn2": -0.06, "the 28 with InZn3": 0.07, "the 7 with Zn4": -0.01}}}, "mean_binding_energy_of_O_1s_less_a_metal_line's,_less_the_same_in_its_crystalline_oxide_eV": {"In 3d, against In₂O₃": {"r²SCAN": 0.09, "LAK": 0.04, "HSE06": 0.02}, "Zn 2p, against ZnO": {"r²SCAN": -0.54, "LAK": -0.53, "HSE06": -0.52}}, "mean_seconds_for_one_hole_on_16_vCPUs,_with_the_last_two_starting_from_r²SCAN's_orbitals": {"the start in PBEsol": 194, "r²SCAN": 379, "LAK": 377, "HSE06": 2019}, "run_times": ["r²SCAN ground state, with core levels and field gradients, in VASP (156 atoms): 590 s on 16 vCPUs (AMD EPYC).", "single points with a core hole in r²SCAN, then LAK, then HSE06, in VASP, 12 runs (156 atoms): 2,303 to 4,142 s each on 16 vCPUs (AMD EPYC, Intel Xeon).", "LAK ground state, with core levels and field gradients, in VASP (156 atoms): 974 s on 16 vCPUs (AMD EPYC).", "HSE06 ground state, with core levels and field gradients, in VASP (156 atoms): 2,470 s on 16 vCPUs (AMD EPYC)."]}